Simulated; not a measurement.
{"formula": "Ge3Si13", "space_group": "P1", "property": "point defect", "of": {"defect": "Sb on Ge's site", "site": ["Ge", "1a", 0.5001, 0.8155, 0.062]}, "method": {"name": "r²SCAN supercell at one k-point, searched from several starting structures in PBEsol, corrected for its size, and set against HSE06's band edges", "program": "VASP 6.6.1, with our DFT code for the band edges and the permittivity, and pydefect 0.10.1 for the correction"}, "notes": ["Only the nearest neighbours are listed, so longer bonds may be left out."], "caution": "Some of these results are doubtful; see the notes after them.", "values": {"host_band_gap_eV": 1.1, "stable_charges": [1, 0], "further_charges_may_be_stable": true, "transition_levels": [{"charges": "+1/0", "above_valence_band_eV": 1.08, "below_conduction_band_eV": 0.03, "kind": "shallow donor"}], "formation_energy_with_fermi_level_at_valence_band_top_eV": {"+1": 0.13, "0": 1.21}, "formation_energy_with_fermi_level_in_mid_gap_eV": 0.68, "growth_for_these_energies": {"favours_the_defect": "most", "chemical_potentials_from_elements_at_0_K_eV": {"Sb": 0.0, "Ge": 0.0}, "in_equilibrium_with": ["elemental Ge", "elemental Sb"]}}, "structure": {"cell": {"a": 6.714, "b": 10.254, "c": 10.255, "alpha": 81.78, "beta": 70.9, "gamma": 83.74}, "sites": [["Ge", "1a", 0, 0, 0], ["Ge", "1a", 0.0008, 0.3736, 0.8759], ["Ge", "1a", 0.3724, 0.6059, 0.046], ["Ge", "1a", 0.5001, 0.8155, 0.062], ["Ge", "1a", 0.8728, 0.6735, 0.3581], ["Ge", "1a", 0.8739, 0.5506, 0.7305], ["Si", "1a", 0.0004, 0.2499, 0.2506], ["Si", "1a", -0.0003, 0.8787, 0.3754], ["Si", "1a", 0.0002, 0.755, 0.7478], ["Si", "1a", 0.0025, 0.498, 0.4966], ["Si", "1a", 0.3723, 0.8614, 0.2995], ["Si", "1a", 0.3725, 0.7369, 0.6708], ["Si", "1a", 0.3736, 0.1109, 0.5464], ["Si", "1a", 0.3746, 0.2329, 0.1717], ["Si", "1a", 0.3747, 0.4839, 0.4215], ["Si", "1a", 0.378, 0.9884, 0.9176], ["Si", "1a", 0.3794, 0.3597, 0.7941], ["Si", "1a", 0.4931, 0.6882, 0.4384], ["Si", "1a", 0.4962, 0.5636, 0.8082], ["Si", "1a", 0.499, 0.0631, 0.3134], ["Si", "1a", 0.5004, 0.1896, 0.9363], ["Si", "1a", 0.5008, 0.3127, 0.5613], ["Si", "1a", 0.5001, 0.4338, 0.1894], ["Si", "1a", 0.5002, 0.9393, 0.6854], ["Si", "1a", 0.8718, 0.1713, 0.857], ["Si", "1a", 0.8725, 0.0487, 0.2369], ["Si", "1a", 0.8722, 0.4203, 0.1126], ["Si", "1a", 0.8748, 0.2968, 0.4835], ["Si", "1a", 0.8739, 0.9249, 0.6084], ["Si", "1a", 0.8776, 0.7947, 0.982], ["Si", "1a", 0.9948, 0.6234, 0.1228], ["Si", "1a", 0.9994, 0.1264, 0.6239]], "relaxed_in": "r²SCAN", "starting_structure": "a calculated one from the Open Quantum Materials Database"}, "ground_state": {"method": "r²SCAN", "program": "our DFT code", "energy_above_hull_meV_per_atom": 5, "magnetic_order": "none"}, "notes_on_the_results": {"notes": ["Charges from +1 to −1 were calculated, in a supercell of 64 atoms whose images lie 10.3 Å apart. There, at one mean-value k-point, away from Γ, VASP relaxed twelve defect structures with PBEsol, and then, with r²SCAN, the best at each charge that the defect held. A relaxation stops, often at its first step in the second functional, once it is predicted to gain under 4 meV more in the first or 8 meV in the second, and that gain is counted. One that runs out of steps may have up to 50 meV left. The size correction (after Kumagai and Oba) uses a static permittivity of 12.2. Of three sites it is on the one that is lowest at a charge of +1, by 0.01 and 0.03 eV in PBEsol. Its other charges were started only there, and on another site its levels may differ. Of the six sites that Ge has, only three were calculated.", "Aligned by the mean electrostatic potential, HSE06's valence-band top lies 0.24 eV below r²SCAN's, and its conduction-band bottom 0.10 eV above r²SCAN's, whose gap is 0.76 eV with the supercell's settings. Unless it is said below, a deep level stays put while those edges move, so its depth changes by that edge's shift.", "The level (+1/0) is shallow: no deeper state of its electron was found by a search that began in PBEsol, and a hydrogen-like model with a calculated band mass of 0.28 free-electron masses binds it by roughly 0.026 eV.", "At a charge of +1, it has 3 Si at 2.56 Å and 1 Ge at 2.62 Å, where Ge had 3 Si at 2.40 Å and 1 Ge at 2.45 Å.", "These energies put the crystal 5 meV per atom above its competing phases of other formulas, which is within the functional's error, so it is taken as level with them, which narrows the chemical potentials' range or fixes them.", "At a charge of −1 the extra electrons spread widely from each of the search's usual starting structures that settled in PBEsol, whose conduction band lies too low. So four distorted starting structures were relaxed again at a k-point where that band lies 0.25 eV higher. None gave a settled structure with those electrons localised in the gap. A DX centre isn't ruled out.", "The remaining notes are on the crystal's structure and ground state.", "At its size, the gap in r²SCAN is typically 20 to 40% too narrow, by our tests, and can be under half the real one."], "on_the_method": {"known_error": "Twenty donors' levels were 0.15 eV from measured ones on average, but the seven deeper than 0.1 eV were 0.4 off and the worst 1.4; formation energies were 0.5 eV off for Schottky and Frenkel pairs, nearly all in halides, and a like calculation of neutral oxygen vacancies was 0.8 eV off."}}, "run_times": {"this_property": ["Our DFT code, r²SCAN single point (32 atoms, 18 k-points): 2.0 min on 4 vCPUs (AMD EPYC 7R43).", "Our DFT code, HSE06 single point with band energies (32 atoms, 18 k-points, bands at 7 k-points): 9.7 min on 32 vCPUs (AMD EPYC).", "Our DFT code, r²SCAN single point with band energies (32 atoms, 40 k-points, bands at 4 k-points): 44 s on 4 vCPUs (AMD EPYC 9R45).", "Our DFT code, r²SCAN DFPT Γ-point phonons, permittivity and Born charges with their ground state (32 atoms, 40 k-points, 105-point k-mesh for the density and further k-points of its own for the field's response): 8.2 min on 16 vCPUs (AMD EPYC).", "pydefect, finite-size charge corrections, 11 runs: 2 s each on 4 vCPUs, summing to 22 s.", "Its runs, timed or not, include those on the perfect crystal, and any on an element, but not those behind its hull of competing phases."]}}